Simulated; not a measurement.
{"material": "amorphous Zn₅₀In₃₁W₁₉ oxide", "nominal_atomic_percent": {"In": 12.23, "O": 60.55, "W": 7.5, "Zn": 19.72}, "how_its_cells_were_made": "The learned potential PET-MAD-S 1.6 cooled 6 melts of about 98 atoms (starting temperature 2800 to 3300 K) at 62 to 74 K/ps, with its pressure corrected to DFT's, to 45% of their starting temperature, and then to 300 K in a few ps. VASP, in r²SCAN+rVV10 without spin, then relaxed each glass's atoms and volume at 0 K. Springs kept the hot anions from pairing. So fast a quench leaves more disorder than a real glass has, and the composition may really crystallise or unmix.", "cells": 6, "density": {"method": "The volume that VASP's r²SCAN+rVV10 gave after the learned potential's quench.", "known_error": "It was 4% from the measured density (root mean square) in 45 oxide glasses and dense films.", "g_per_cm3": 6.37}, "thermal_conductivity": {"method": "Calculated by the harmonic theory of Allen and Feldman, in r²SCAN+rVV10 without spin, by our plane-wave PAW DFT code. That relaxed each cell's atoms again at its volume, to 0.003 eV/Å, and found its force constants by perturbation theory, at 500 eV and Γ. They were interpolated to 4×4×4 wavevectors, with the long-ranged forces of the Born charges. A mode's diffusivity sums its couplings to the others by the heat flux, and we gave that sum's delta function a Gaussian's standard deviation of 0.91 to 1 meV, which is four spacings of the lower half of the modes. The modes have Bose–Einstein statistics, and the structure is frozen at every temperature. Anharmonicity, the long free paths of sound waves, any electrons' heat and a film's interfaces are left out.", "known_error": "It usually reads low, and it failed its check on films. For about 55 bulk oxide glasses at room temperature, it gave a median 0.8 of the measured value, and 0.65 to 1.1 for eight in ten. About a quarter of those were measured as diffusivities, which we multiplied by our own heat capacities. For 19 oxide and nitride films the median was 0.8 too, but that range was 0.5 to 1.6, and it predicted the changes between one laboratory's films no better than assuming none. In–Zn and In–Ga–Zn oxides read 0.45 to 0.75, and no oxide of Hf or Zr could be checked. Other temperatures are nearly unchecked, and the cold values can be much lower still, as Si₃N₄'s was at 100 K.", "numerical_tests": "In tests on three to fourteen oxide cells each, other k-points, a higher cutoff or HSE06 moved the value at 300 K by under 2%. Twice the atoms moved Al₂O₃'s by 2%, and SiO₂'s by −1 ± 8%. VASP's force constants, with our own sum, agreed within 3% in two cells.", "cautions": ["Some of these results are doubtful; see the notes after them."], "at_300_k_w_per_m_k": 0.66, "its_standard_error_over_the_cells": 0.02, "by_cell_at_300_k_w_per_m_k": {"1": 0.639, "2": 0.646, "3": 0.647, "4": 0.701, "5": 0.714, "6": 0.616}, "thermal_diffusivity_at_300_k_mm2_per_s": 0.269, "by_temperature_w_per_m_k": {"100 K": 0.401, "150 K": 0.509, "200 K": 0.579, "250 K": 0.627, "300 K": 0.66, "400 K": 0.702, "500 K": 0.724, "600 K": 0.738}, "notes_on_the_results": {"cautions": ["In cell 4, some interpolated modes away from Γ are imaginary, and are left out."]}}, "minimum_thermal_conductivity": {"method": "Cahill and Pohl's formula, for comparison, with the speeds of sound from Voigt's averages of VASP's r²SCAN+rVV10 elastic constants. For those a learned potential proposed how the ions follow a strain.", "known_error": "For about 75 oxides and nitrides, the value at 300 K was a median 1.0 times the measured one, and 0.7 to 1.6 for eight in ten. Such cells' Young's moduli average about a fifth under the measured ones, so the speeds are probably a tenth low.", "longitudinal_and_transverse_speeds_km_per_s": [4.25, 2.17], "at_300_k_w_per_m_k": 0.79, "at_high_temperature_w_per_m_k": 0.86}, "thermodynamics": {"method": "Our harmonic sums over the same r²SCAN+rVV10 modes of our DFT code, at constant volume.", "known_error": "They weren't checked against measurements. They leave out anharmonicity, expansion, the glass transition and the configurational entropy.", "heat_capacity_j_per_g_k": {"100 K": 0.187, "150 K": 0.261, "200 K": 0.316, "250 K": 0.356, "300 K": 0.386, "400 K": 0.424, "500 K": 0.446, "600 K": 0.459}, "vibrational_entropy_at_300_k_j_per_k_and_mole_of_atoms": 23.1, "zero_point_energy_mev_per_atom": 63.1}, "vibrations": {"method": "Our sums over the same harmonic r²SCAN+rVV10 modes and Allen–Feldman diffusivities of our DFT code, with the cells pooled. A participation ratio is 1 where all atoms share a mode's energy equally.", "known_error": "They weren't checked against measurements. In four cells of various glasses, VASP's wavenumbers agreed within about 5 cm⁻¹ (root mean square). So small a cell describes the lowest band poorly, and overstates a localised mode's participation ratio.", "columns": ["per cent of the modes", "their mean diffusivity in mm²/s", "per cent of the conductivity at 300 K", "their mean participation ratio at Γ", "per cent of the infrared intensity at Γ, by the Born charges of every cell"], "by_wavenumber_per_cm": {"0 to 50": [3.1, 0.607, 8.9, 0.24, 0.2], "50 to 100": [11.1, 0.39, 20.3, 0.29, 1.2], "100 to 150": [12.4, 0.337, 19.4, 0.35, 2.5], "150 to 200": [9.8, 0.305, 13.4, 0.37, 3.9], "200 to 250": [8.6, 0.241, 8.9, 0.38, 4.0], "250 to 300": [7.0, 0.178, 5.2, 0.33, 6.4], "300 to 350": [6.8, 0.187, 5.0, 0.28, 8.4], "350 to 400": [6.2, 0.202, 4.6, 0.26, 9.4], "400 to 450": [5.7, 0.178, 3.5, 0.21, 8.6], "450 to 500": [5.2, 0.179, 3.0, 0.19, 9.2], "500 to 550": [4.7, 0.172, 2.3, 0.15, 6.6], "550 to 600": [4.5, 0.153, 1.8, 0.13, 6.8], "600 to 650": [3.5, 0.149, 1.2, 0.11, 5.5], "650 to 700": [2.5, 0.135, 0.7, 0.09, 4.4], "700 to 750": [2.3, 0.169, 0.7, 0.08, 5.7], "750 to 800": [1.4, 0.126, 0.3, 0.08, 4.8], "800 to 850": [1.7, 0.15, 0.4, 0.07, 5.6], "850 to 900": [1.3, 0.099, 0.2, 0.07, 3.1], "900 to 950": [1.5, 0.048, 0.1, 0.05, 2.7], "950 to 1000": [0.9, 0.012, 0.0, 0.03, 0.9]}}, "dielectric_response": {"method": "Perturbation theory in r²SCAN+rVV10 by our DFT code, on a shifted 2×2×2 mesh, with the ions' part from the harmonic modes at Γ. One soft mode can dominate that part in a cell, so these are medians over every cell.", "known_error": "These weren't themselves checked against measurements. In 356 oxide cells both constants were a median 2% above those of a method in VASP, whose static constant erred by about 25% against measured oxides. That one was 1.6 to 1.8 times too high for five of nine films with much La or Zr, and only 0.4 to 0.6 of the four highest measured constants, those of Nb₂O₅, SrTa₂O₆, LaLuO₃ and a bismuth borate.", "electronic_dielectric_constant": 4.13, "static_dielectric_constant": 14.8, "mean_born_charges_e": {"In": 3.39, "O": -2.04, "W": 5.25, "Zn": 2.19}}, "run_times": ["r²SCAN+rVV10 relaxation, perturbation theory with a field and Allen–Feldman sums in our DFT code, 6 runs (96 to 102 atoms): 553 to 690 s each on 16 vCPUs (AMD EPYC)."]}